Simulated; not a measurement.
{"formula": "C11H16Cl3N3OV", "space_group": "P2_1", "property": "electric field gradients and quadrupole couplings", "method": {"name": "r²SCAN+rVV10", "program": "dft", "known_error": "In our tests on 74 crystals, none a known magnet or with a U, 83 quadrupole couplings lay typically 10% from the measured ones, but small ones can be far off, and in four salts with nearly degenerate d orbitals Fe's Mössbauer splittings were mostly 1.6 to 3 times too large."}, "notes": ["The gradients are for atoms at rest. Vzz is the tensor's principal value of largest size. A coupling is the size of eQVzz/h, for the isotope's tabulated quadrupole moment Q (Stone, IAEA, INDC(NDS)-0833, 2021). A site's number counts its element's sites in the structure's order.", "The gradients are those of the magnetic state, whose order, uneven filling of the orbitals or slight distortion can give a site a gradient or an asymmetry that the structure's symmetry forbids. Where it makes a site's atoms differ, the largest is given. An NQR line leaves out the hyperfine field of that order, which would split it.", "Our tests had no ²H, and no ¹⁴N in a molecule. Where water or a CH₃, NH₃ or NH₄ group turns, a measured coupling is an average, and can be far smaller.", "The remaining notes are on the crystal's structure and ground state.", "Without a U, the gap in r²SCAN+rVV10 of a compound with moments on an open d shell can be several times too narrow.", "r²SCAN+rVV10 can choose the wrong magnetic order, or give one to a crystal that really has none."], "caution": "The crystal's structure or ground state is in some doubt; see the notes after the results.", "values": {"sites": {"N1": {"Vzz_1e21_V_per_m2": 2.04, "asymmetry": 0.21, "isotope": "14N", "quadrupole_coupling_size_MHz": 1.01, "highest_NQR_line_MHz": 0.811}, "N2": {"Vzz_1e21_V_per_m2": -6.18, "asymmetry": 0.01, "isotope": "14N", "quadrupole_coupling_size_MHz": 3.06, "highest_NQR_line_MHz": 2.3}, "N3": {"Vzz_1e21_V_per_m2": -4.98, "asymmetry": 0.01, "isotope": "14N", "quadrupole_coupling_size_MHz": 2.46, "highest_NQR_line_MHz": 1.85}, "H1": {"Vzz_1e21_V_per_m2": 2.9, "asymmetry": 0.05, "isotope": "2H", "quadrupole_coupling_size_MHz": 0.201, "highest_NQR_line_MHz": 0.153}, "H2": {"Vzz_1e21_V_per_m2": 2.86, "asymmetry": 0.08, "isotope": "2H", "quadrupole_coupling_size_MHz": 0.198, "highest_NQR_line_MHz": 0.152}, "H3": {"Vzz_1e21_V_per_m2": 2.83, "asymmetry": 0.02, "isotope": "2H", "quadrupole_coupling_size_MHz": 0.196, "highest_NQR_line_MHz": 0.148}, "H4": {"Vzz_1e21_V_per_m2": 2.69, "asymmetry": 0.05, "isotope": "2H", "quadrupole_coupling_size_MHz": 0.186, "highest_NQR_line_MHz": 0.142}, "H5": {"Vzz_1e21_V_per_m2": 2.65, "asymmetry": 0.05, "isotope": "2H", "quadrupole_coupling_size_MHz": 0.183, "highest_NQR_line_MHz": 0.14}, "H6": {"Vzz_1e21_V_per_m2": 2.73, "asymmetry": 0.05, "isotope": "2H", "quadrupole_coupling_size_MHz": 0.189, "highest_NQR_line_MHz": 0.144}, "H7": {"Vzz_1e21_V_per_m2": 2.82, "asymmetry": 0.07, "isotope": "2H", "quadrupole_coupling_size_MHz": 0.195, "highest_NQR_line_MHz": 0.149}, "H8": {"Vzz_1e21_V_per_m2": 2.6, "asymmetry": 0.05, "isotope": "2H", "quadrupole_coupling_size_MHz": 0.18, "highest_NQR_line_MHz": 0.137}, "H9": {"Vzz_1e21_V_per_m2": 2.84, "asymmetry": 0.06, "isotope": "2H", "quadrupole_coupling_size_MHz": 0.196, "highest_NQR_line_MHz": 0.15}, "H10": {"Vzz_1e21_V_per_m2": 2.73, "asymmetry": 0.05, "isotope": "2H", "quadrupole_coupling_size_MHz": 0.189, "highest_NQR_line_MHz": 0.144}, "H11": {"Vzz_1e21_V_per_m2": 2.74, "asymmetry": 0.04, "isotope": "2H", "quadrupole_coupling_size_MHz": 0.189, "highest_NQR_line_MHz": 0.144}, "H12": {"Vzz_1e21_V_per_m2": 2.66, "asymmetry": 0.05, "isotope": "2H", "quadrupole_coupling_size_MHz": 0.184, "highest_NQR_line_MHz": 0.14}, "H13": {"Vzz_1e21_V_per_m2": 2.81, "asymmetry": 0.06, "isotope": "2H", "quadrupole_coupling_size_MHz": 0.194, "highest_NQR_line_MHz": 0.148}, "H14": {"Vzz_1e21_V_per_m2": 2.81, "asymmetry": 0.06, "isotope": "2H", "quadrupole_coupling_size_MHz": 0.194, "highest_NQR_line_MHz": 0.149}, "H15": {"Vzz_1e21_V_per_m2": 2.78, "asymmetry": 0.06, "isotope": "2H", "quadrupole_coupling_size_MHz": 0.192, "highest_NQR_line_MHz": 0.147}, "H16": {"Vzz_1e21_V_per_m2": 2.78, "asymmetry": 0.04, "isotope": "2H", "quadrupole_coupling_size_MHz": 0.192, "highest_NQR_line_MHz": 0.146}, "V": {"Vzz_1e21_V_per_m2": -1.41, "asymmetry": 0.14, "isotope": "51V", "quadrupole_coupling_size_MHz": 1.77, "highest_NQR_line_MHz": 0.379}, "C1": {"Vzz_1e21_V_per_m2": 2.8, "asymmetry": 0.19}, "C2": {"Vzz_1e21_V_per_m2": -3.14, "asymmetry": 0.74}, "C3": {"Vzz_1e21_V_per_m2": -4.21, "asymmetry": 0.06}, "C4": {"Vzz_1e21_V_per_m2": -4.17, "asymmetry": 0.1}, "C5": {"Vzz_1e21_V_per_m2": 2.36, "asymmetry": 0.16}, "C6": {"Vzz_1e21_V_per_m2": 2.8, "asymmetry": 0.07}, "C7": {"Vzz_1e21_V_per_m2": 2.66, "asymmetry": 0.26}, "C8": {"Vzz_1e21_V_per_m2": 2.32, "asymmetry": 0.16}, "C9": {"Vzz_1e21_V_per_m2": 3.34, "asymmetry": 0.15}, "C10": {"Vzz_1e21_V_per_m2": 3.04, "asymmetry": 0.13}, "C11": {"Vzz_1e21_V_per_m2": 0.87, "asymmetry": 0.48}, "O": {"Vzz_1e21_V_per_m2": -3.63, "asymmetry": 0.28, "isotope": "17O", "quadrupole_coupling_size_MHz": 2.25, "highest_NQR_line_MHz": 0.664}, "Cl1": {"Vzz_1e21_V_per_m2": 11.0, "asymmetry": 0.15, "Vzz_axis": "towards a neighbouring V", "isotope": "35Cl", "quadrupole_coupling_size_MHz": 21.7, "highest_NQR_line_MHz": 10.9}, "Cl2": {"Vzz_1e21_V_per_m2": 9.75, "asymmetry": 0.11, "Vzz_axis": "towards a neighbouring V", "isotope": "35Cl", "quadrupole_coupling_size_MHz": 19.3, "highest_NQR_line_MHz": 9.65}, "Cl3": {"Vzz_1e21_V_per_m2": 10.3, "asymmetry": 0.23, "Vzz_axis": "towards a neighbouring V", "isotope": "35Cl", "quadrupole_coupling_size_MHz": 20.4, "highest_NQR_line_MHz": 10.3}}}, "structure": {"cell": {"a": 8.463, "b": 7.62, "c": 11.69, "beta": 102.14}, "sites": [["N", "2a", 0.0487, 0, 0.3898], ["N", "2a", 0.0411, 0.4285, 0.3162], ["N", "2a", 0.1871, 0.0599, 0.8892], ["H", "2a", 0.0157, 0.3904, 0.5956], ["H", "2a", -0.0058, 0.7944, 0.207], ["H", "2a", 0.0359, 0.588, 0.6539], ["H", "2a", 0.1031, 0.0528, 0.4701], ["H", "2a", 0.125, 0.2186, 0.1248], ["H", "2a", 0.138, 0.3954, 0.0272], ["H", "2a", 0.1842, 0.7239, 0.0759], ["H", "2a", 0.3189, 0.2961, 0.1064], ["H", "2a", 0.3592, 0.1042, 0.4232], ["H", "2a", 0.3746, 0.6214, 0.382], ["H", "2a", 0.3883, 0.435, 0.4753], ["H", "2a", 0.4151, 0.4118, 0.3284], ["H", "2a", 0.3835, 0.3337, 0.8529], ["H", "2a", 0.463, 0.7139, 0.0504], ["H", "2a", 0.4513, 0.5352, 0.7063], ["H", "2a", 0.5133, 0.4404, 0.9696], ["V", "2a", 0.2435, 0.914, 0.751], ["C", "2a", 0.1155, 0.8472, 0.2235], ["C", "2a", 0.1659, 0.9554, 0.3191], ["C", "2a", 0.178, 0.4523, 0.3474], ["C", "2a", 0.1892, 0.1509, 0.9681], ["C", "2a", 0.1931, 0.2718, 0.0629], ["C", "2a", 0.2223, 0.8074, 0.152], ["C", "2a", 0.321, 0.0234, 0.346], ["C", "2a", 0.349, 0.4812, 0.3854], ["C", "2a", 0.3789, 0.8758, 0.1753], ["C", "2a", 0.4269, 0.9829, 0.2735], ["C", "2a", 0.4929, 0.8378, 0.0966], ["O", "2a", 0.4319, 0.9216, 0.8027], ["Cl", "2a", 0.1778, 0.6581, 0.8442], ["Cl", "2a", 0.2223, 0.1818, 0.6348], ["Cl", "2a", 0.2404, 0.7508, 0.5799]], "relaxed_in": "r²SCAN+rVV10", "starting_structure": "a measured one from the Crystallography Open Database"}, "ground_state": {"method": "r²SCAN+rVV10", "program": "dft", "energy_above_hull_meV_per_atom": 194, "magnetic_order": "ferromagnetic", "kind_of_order_is_decided_in_this_method": false}, "notes_on_the_results": {"notes": ["By Löwdin's projections, Cl1's p orbital along the axis of Vzz holds 1.73 electrons, and the two across it 1.92 each on average; Cl2's p orbital along the axis of Vzz holds 1.76 electrons, and the two across it 1.91 each on average; Cl3's p orbital along the axis of Vzz holds 1.74 electrons, and the two across it 1.92 each on average. These counts move charge from anions to cations, so they compare only between sites with like neighbours, and to about 0.03 electron. In our tests an imbalance of under 0.2 electron followed the gradient poorly.", "The remaining notes are on the crystal's structure and ground state.", "Its volume ends 6% smaller than in the measured structure from which it began. The calculation leaves out thermal and zero-point expansion.", "The magnetic order is undecided, since the lowest states are too close to rank with confidence. The spins lie 7.5 Å or more apart and hardly couple, so they would be paramagnetic at all but the lowest temperatures."]}, "run_times": {"this_property": ["r²SCAN+rVV10 single point with electric field gradients (70 atoms, 60 k-points, spin-polarised): 2.8 min on 16 vCPUs (Intel Xeon).", "r²SCAN+rVV10 single point (70 atoms, 60 k-points, spin-polarised): 98 s on 16 vCPUs (AMD EPYC).", "Together these used 71 vCPU-minutes."]}}